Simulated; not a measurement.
{"property": "XPS core-level shifts at a defect", "host": "germanium", "formula": "Ge", "space_group": "Fd-3m", "defect": "Zr on a site of Ge", "symbol": "Zr_Ge(0)", "charge": 0, "series": ["Core-level shifts of the host's atoms around a guest on a site of Ge in germanium"], "method": "Every value is calculated by DFT, and not measured, in the plane-wave PAW program VASP 6.6.1. The cell has 216 sites, on the measured lattice (at 298 K, doi:10.1107/S0021889875010965), with one mean-value k-point, a cutoff of 410 eV, a finer grid for the density than usual and the PAW files Ge_GW and Zr_sv. The Ge that gets a hole has Ge_d_GW instead, whose d shell is in the valence, both with the hole and without, but not in the relaxation or the table of atoms. The start is the lowest state of this charge in an earlier search of many sites, shapes and spins, in r²SCAN and HSE06. Its relaxation is in the meta-GGA r²SCAN, as a closed shell. That state's bonds, charges and core levels are used to choose at most three atoms, within 5.5 Å of the defect. On that structure, r²SCAN, the screened hybrid HSE06 and the GGA PBEsol give each one's binding energy as the difference of two total energies (ΔSCF), without and with a whole core hole. Its electron leaves the cell, the valence electrons relax, and the atoms and the other core electrons are held. The hole has no spin, and there is no spin–orbit coupling. Such an energy holds a constant of the PAW file, so only its shift is given, from a reference in the same supercell. Our own code aligns each cell with the perfect one by its far atoms' core levels, and takes out the potential of a charged defect's images, as Kumagai and Oba's point charges (Phys. Rev. B 89, 195205) in the crystal's calculated static permittivity. Bader charges are from critic2, with the smooth valence density summed in the whole density's basins, so they can differ from all-electron ones. The warm-ups start from neutral atoms' density, which in a charged cell draws a harmless warning from VASP's mixer (BRMIX).", "definitions": "A positive shift is to a higher binding energy. It's that between two peaks of one sample, with one Fermi level, in the limit of few defects. A defect that moves the Fermi level also moves all the peaks together, which isn't counted. A charged defect's own potential is counted, with no screening by free carriers or by a nearby defect of the other sign. The initial-state part is from the Kohn–Sham core level in the ground state, and the screening part is the rest, which is negative where the electrons screen the hole better than at the reference. The final state is the one that an SCF with a closed shell reached, and there are no satellites, widths or intensities. Few atoms lie beside a dilute defect, so a shift doesn't show that its peak could be seen. A small v is a vacancy.", "lab_check": "This method missed its lab check, whose mark was a mean miss of 25%. On 36 shifts of a host's atom with one or two known bonds changed, r²SCAN's mean miss was 0.63 eV, or 56% of the measured shifts' mean size (59% in HSE06 and 52% in PBEsol). Of the 34 that were measured at 0.3 eV or more, it gave 33 the right sign and 1 almost no shift, but it gave the smaller shift of Si–H in silicon the wrong sign. All are lines of O, C, Si, Ge or As, so no metal's line was checked, and none was measured at a lone defect in a bulk crystal. They are of the same bond at a surface, at an interface or in a film, where its strain, screening and charge differ. Our shift was too large in 13 of the 14 where our defect was charged (mostly O–H), and too small in 15 of the 22 where it was neutral. On 6 shifts between two forms of a guest, mostly in heavily doped or implanted samples, r²SCAN's mean miss was 2.55 eV (89%), with every sign right. Most of that miss is from two shifts in SiO₂ between forms of opposite charge, which it made about 2.5 times too large.", "known_error": "In our tests in r²SCAN, a cell about twice as large moved 35 shifts at 16 charged defects by a mean 0.02 eV (1.5% of their mean size) and at most 0.08, and 12 shifts at 6 neutral ones by a mean 0.04 eV (6%) and at most 0.15, at a deep defect in silicon. A cutoff of 600 eV with harder PAW files for the light elements moved 20 shifts by a mean 0.01 eV (0.7%). Like atoms' core levels in the perfect cells differ by up to 0.04 eV, and mostly by under 0.01, so a shift of under 0.1 eV means little. Searching 47 defects again, with three times the random moves, found a state that was over 0.1 eV lower at 5 of their 154 stable charges (3%), all in oxides.", "notes": ["Zr's own line isn't given, as this defect is the reference for Zr's other forms in this crystal.", "With one k-point, atoms that should be alike beside a deep defect in silicon can differ in their places and shifts, and the most shifted of them is the one given. This host's narrow gap probably gives it the same error."], "lines": [{"line": "Ge 2p", "atom": "Ge3", "which": "the Ge whose bonds the defect changes most, or one of several such, which is on or near a site of its own, 2.6 Å from the nearest part of the defect", "neighbours_in_r²SCAN": "3 Ge at 2.41 to 2.53 Å and 1 Zr at 2.57 Å", "Bader_charge_in_r²SCAN_e": -0.33, "against": "the line of Ge in the perfect crystal", "shift_eV": {"r²SCAN": -0.5, "HSE06": -0.5, "PBEsol": -0.47}, "agreement_between_methods": "The three methods agree on the sign. They span 0.03 eV, or 6% of their mean size.", "parts_in_r²SCAN_eV": {"initial_state": -0.41, "screening": -0.09}, "alignment_and_images_included_in_r²SCAN_eV": 0.02, "reference_sites_in_r²SCAN": [{"neighbours": "4 Ge at 2.45 Å", "Bader_charge_e": 0.0}]}], "structure_in_r²SCAN": {"shape": "One Zr lies 0.99 Å from a 4-fold site of Ge, with 7 Ge at 2.56 to 3.21 Å.", "largest_force_eV_per_Å": 0.03, "triplet_above_the_closed_shell_at_this_structure_and_k_point_eV": 0.72, "primitive_cell_Å": ["0.0000 2.8289 -2.8289", "-2.8285 -2.8288 0.0000", "0.0000 2.8289 2.8289"], "supercell_matrix": [[3, 6, 3], [3, 0, 3], [3, 0, -3]], "nearest_image_Å": 17}, "run_times": ["r²SCAN relaxation in VASP, with core levels and a triplet's single point (216 atoms): 1,204 s on 16 vCPUs (AMD EPYC).", "r²SCAN relaxation of the perfect cell in VASP, with core levels (216 atoms): 403 s on 16 vCPUs (AMD EPYC).", "r²SCAN single point in VASP, and its Bader charges in critic2, 2 runs (216 atoms): 897 to 1,144 s each on 16 vCPUs (AMD EPYC, Intel Xeon).", "r²SCAN single points without a core hole and with each, in VASP, from a semilocal warm-up, 2 runs (216 atoms): 999 to 1,184 s each on 16 vCPUs (AMD EPYC).", "HSE06 single point without a core hole, in VASP, from a semilocal warm-up, 3 runs (216 atoms): 1,335 to 2,285 s each on 16 vCPUs (AMD EPYC, Intel Xeon).", "HSE06 single point with a core hole, in VASP, from a semilocal warm-up, 2 runs (216 atoms): 1,995 to 2,456 s each on 16 vCPUs (AMD EPYC).", "PBEsol single points without a core hole and with each, in VASP, from a semilocal warm-up, 2 runs (216 atoms): 379 to 480 s each on 16 vCPUs (AMD EPYC).", "PBEsol single point without a core hole, in VASP, from a semilocal warm-up (216 atoms): 180 s on 16 vCPUs (AMD EPYC)."]}